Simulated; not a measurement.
{"series": "Ions by the loss of CO from MCpMe(CO)2, in the gas", "what_changes": "the central atom, M", "about": "These values are gathered from the members' own records, and the series may have further members that aren't given here. A pair of members is compared in the methods that have both. The methods disagree on it if two put it in opposite orders, each by more than any stated margin, and it's otherwise too close to tell if one is within that margin. Signs are counted likewise. A percentage is null where the mean size is within the margin. Agreement between methods doesn't show that they're right.", "quantities": [{"quantity": "the threshold at 0 K of dissociative ionisation, in eV", "methods_and_checks": ["A threshold is the least energy that an electron has to bring for the parts at rest, with no barrier or resonance calculated, and a negative one means that the step gives out energy. Single points in PySCF, in a triple-zeta basis with diffuse functions (quadruple zeta for CCSD(T)), on ωB97X-D3(BJ) structures, with a shared spin–orbit shift and, unless the value is vertical, zero-point energy. A member may never have been made. Each ion has the lowest form that any start reached. Other isomers weren't searched for, and may lie lower. The check that follows covers only the members that are marked as within it. On 16 measured thresholds of dissociative ionisation (of halomethanes, three hydrides and three carbonyls), ωB97M-V is off by a mean of 0.25 eV (2.1%), which passes the limit of 3% that was set beforehand, as do its trends."], "members": [{"member": "e⁻ + FeCpMe(CO)2 → FeCpMe(CO)⁺ + CO + 2 e⁻", "note": "The methods disagree on the spin of FeCpMe(CO)⁺: the doublet is lower in B2GP-PLYP-D3(BJ), by up to 0.02 eV. The relaxed FeCpMe(CO)⁺ is taken as the quartet in every method. In the reference determinant of B2GP-PLYP-D3(BJ), FeCpMe(CO)⁺ is a mixture of spins (⟨S²⟩ is 4.19, against 3.75 for a pure quartet), which makes B2GP-PLYP-D3(BJ) less sure.", "ωB97M-V": 8.26, "PBE0-D3(BJ)": 8.37, "r²SCAN-D4": 9.08, "B2GP-PLYP-D3(BJ)": 9.64}, {"member": "e⁻ + RuCpMe(CO)2 → RuCpMe(CO)⁺ + CO + 2 e⁻", "ωB97M-V": 9.15, "PBE0-D3(BJ)": 9.44, "r²SCAN-D4": 9.56, "B2GP-PLYP-D3(BJ)": 9.62}], "agreement": {"margin": 0.05, "all methods": {"on_each_member's_sign": {"agree": 2, "disagree": 0}, "on_each_pair's_order": {"agree": 0, "disagree": 0, "too_close_to_tell": 1}}, "PBE0-D3(BJ) against ωB97M-V": {"on_each_member's_sign": {"agree": 2, "disagree": 0}, "on_each_pair's_order": {"agree": 1, "disagree": 0}, "mean_difference": 0.2, "mean_absolute_difference_as_percent_of_the_mean_size": 2.3, "mean_absolute_difference_in_changes_between_members_as_percent_of_their_mean_size": 20.2}, "r²SCAN-D4 against ωB97M-V": {"on_each_member's_sign": {"agree": 2, "disagree": 0}, "on_each_pair's_order": {"agree": 1, "disagree": 0}, "mean_difference": 0.615, "mean_absolute_difference_as_percent_of_the_mean_size": 7.1, "mean_absolute_difference_in_changes_between_members_as_percent_of_their_mean_size": 46.1}, "B2GP-PLYP-D3(BJ) against ωB97M-V": {"on_each_member's_sign": {"agree": 2, "disagree": 0}, "on_each_pair's_order": {"agree": 0, "disagree": 0, "too_close_to_tell": 1}, "mean_difference": 0.925, "mean_absolute_difference_as_percent_of_the_mean_size": 10.6, "mean_absolute_difference_in_changes_between_members_as_percent_of_their_mean_size": 102.2}}}, {"quantity": "the threshold at 0 K of dissociative attachment, with the electron on what remains, in eV", "methods_and_checks": ["A threshold is the least energy that an electron has to bring for the parts at rest, with no barrier or resonance calculated, and a negative one means that the step gives out energy. Single points in PySCF, in a triple-zeta basis with diffuse functions (quadruple zeta for CCSD(T)), on ωB97X-D3(BJ) structures, with a shared spin–orbit shift and, unless the value is vertical, zero-point energy. A member may never have been made. Each ion has the lowest form that any start reached. Other isomers weren't searched for, and may lie lower. Thresholds of attachment aren't checked against measurements."], "members": [{"member": "e⁻ + FeCpMe(CO)2 → FeCpMe(CO)⁻ + CO", "note": "The double hybrid lies 0.97 eV outside the other functionals' range for this value. Either side may be wrong, as where one determinant describes a species badly. In the reference determinant of B2GP-PLYP-D3(BJ), FeCpMe(CO)⁻ is a mixture of spins (⟨S²⟩ is 1.41, against 0.75 for a pure doublet), which makes B2GP-PLYP-D3(BJ) less sure.", "ωB97M-V": 0.14, "PBE0-D3(BJ)": 0.34, "r²SCAN-D4": 0.58, "B2GP-PLYP-D3(BJ)": 1.55}, {"member": "e⁻ + RuCpMe(CO)2 → RuCpMe(CO)⁻ + CO", "ωB97M-V": 0.65, "PBE0-D3(BJ)": 0.93, "r²SCAN-D4": 0.96, "B2GP-PLYP-D3(BJ)": 0.94}], "agreement": {"margin": 0.05, "all methods": {"on_each_member's_sign": {"agree": 2, "disagree": 0}, "on_each_pair's_order": {"agree": 0, "disagree": 1}}, "PBE0-D3(BJ) against ωB97M-V": {"on_each_member's_sign": {"agree": 2, "disagree": 0}, "on_each_pair's_order": {"agree": 1, "disagree": 0}, "mean_difference": 0.24, "mean_absolute_difference_as_percent_of_the_mean_size": 60.8, "mean_absolute_difference_in_changes_between_members_as_percent_of_their_mean_size": 15.7}, "r²SCAN-D4 against ωB97M-V": {"on_each_member's_sign": {"agree": 2, "disagree": 0}, "on_each_pair's_order": {"agree": 1, "disagree": 0}, "mean_difference": 0.375, "mean_absolute_difference_as_percent_of_the_mean_size": 94.9, "mean_absolute_difference_in_changes_between_members_as_percent_of_their_mean_size": 25.5}, "B2GP-PLYP-D3(BJ) against ωB97M-V": {"on_each_member's_sign": {"agree": 2, "disagree": 0}, "on_each_pair's_order": {"agree": 0, "disagree": 1}, "mean_difference": 0.85, "mean_absolute_difference_as_percent_of_the_mean_size": 215.2, "mean_absolute_difference_in_changes_between_members_as_percent_of_their_mean_size": 219.6}}}]}